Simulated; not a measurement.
{"formula": "SrSnB12", "space_group": "Fm-3m", "property": "band gap", "method": {"name": "HSE06, without phonons or spin–orbit coupling, but for the values that name the coupling", "program": "dft", "known_error": "In our tests on 27 semiconductors to which it gave under 1 eV, HSE06 missed the measured gap by 0.2 eV on average."}, "notes": ["The change that spin–orbit coupling makes to the gap is from HSE06 made self-consistent with it."], "values": {"band_gap_eV": 0.91, "gap_type": "direct", "valence_top_at": "X", "conduction_bottom_at": "X", "least_direct_gap_eV": 0.91, "band_gap_with_spin_orbit_eV": 0.91, "least_direct_gap_with_spin_orbit_eV": 0.91}, "structure": {"cell": {"a": 8.382}, "sites": [["Sr", "4a", 0, 0, 0], ["Sn", "4b", 0.5, 0.5, 0.5], ["B", "48g", 0.1015, 0.25, 0.25]], "relaxed_in": "r²SCAN", "starting_structure": "a calculated one from the Alexandria database"}, "ground_state": {"method": "r²SCAN", "program": "dft", "energy_above_hull_meV_per_atom": 102, "band_gap_eV": 0.53, "band_gap_with_spin_orbit_eV": 0.53, "magnetic_order": "none"}, "run_times": {"this_property": ["HSE06 single point with band energies, 2 runs (14 atoms, bands at 1 k-point): 5 s (3×3×3 k-mesh) and 9 s (5×5×5 k-mesh) on 16 vCPUs (AMD EPYC).", "HSE06+SOC single point with band energies (14 atoms, 3×3×3 k-mesh, bands at 1 k-point): 18 s on 16 vCPUs (AMD EPYC).", "Together these used 8.5 vCPU-minutes."]}}